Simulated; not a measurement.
{"what": "the N 1s XPS line, atom by atom", "series": ["the N 1s line in this stack, by the atom's bonds and depth, with typical atoms of the commonest and the most unlike bondings", "the N 1s line of N in each bonding at an interface, from that of the amorphous Si₃N₄ there, by the stack"], "stack": "SiO₂ on Si₃N₄", "model": "The clean cell has 264 atoms and is 11.3 × 11.3 Å in the plane. It repeats 14 Å of amorphous Si₃N₄ and 12 Å of amorphous SiO₂, with no vacuum. The two glasses are one small, fully bonded network, of about 2.8 g/cm³ in the nitride and 2.3 in the oxide. 7% of the nitride's atoms are H, which its band edges and permittivity leave out. The cell is one of 48 networks that were annealed by switching bonds under a model of springs, with 11 H atoms on chosen sorts of site. The learned potential PET-MAD relaxed the lowest, and r²SCAN chose among eight for a low energy, a clean gap and a usual density. The cell was aged until 47 anneals and pushes with PET-MAD proposed nothing that r²SCAN put 0.01 eV lower. r²SCAN then relaxed its atoms and its period. A real interface has many local structures, and this is only one.", "method": "XPS binding energies by ΔSCF in VASP 6.6.1, with plane waves to 420 eV and PAW potentials, in the screened hybrid HSE06, the meta-GGA r²SCAN and the GGA PBEsol, each self-consistent. A binding energy is the total energy with one core electron taken from one atom, less the ground state's, with the atoms held. The valence electrons relax about the hole. The hole is spherical and has no spin, and the other core electrons are frozen, so there are no multiplets, spin–orbit splittings, satellites or widths. The structures were relaxed beforehand in our DFT code's HSE06. The runs have the one k-point (¼, ¼, ¼). The electron leaves the cell, and the hole's periodic images are removed by this study's own solution of Komsa and Pasquarello's model, with the layers' calculated optical permittivities. That leaves a lone hole at its nearest interface, with the thick layer on each side going on for ever, and with any layer of under 8.5 Å between them as it is. No layer has free carriers. The PAW files are H, N, O and Si_GW. VASP's warning from BRMIX comes once, as a charged cell's run starts from neutral atoms' densities, and is harmless there. Where mixing didn't settle, a run went on by direct minimisation, and any error from FEXCP is that first try's.", "known_errors": "Against measurements, this study's HSE06 values (r²SCAN's at metals) were off on average by 0.32 eV (28.4%) in 55 shifts of atoms at interfaces or defects (with the right sign in 50 of the 51 of 0.3 eV or more), 0.33 eV (12.1%) in 16 shifts between layers (with the right sign in 16 of the 16 of 0.3 eV or more) and 0.42 eV (42% of a typical shift of 1 eV) in 38 lines counted from another element's or from a metal's Fermi level. Our marks are 25% with nine right signs in ten for each of the first two groups, and 0.5 eV for the third. By those, the first misses. Without GeO₂'s values, whose miss led us to change Ge's PAW file, the first group was 0.29 eV (26.6%) off, and the first misses. 49 more measured values have no calculated one. A measured peak's assignment to a bonding is itself often inferred, and some were measured on another shell, as Ga's and Ge's 3d. As a test of the frozen core, HSE06's shifts between gas molecules were set against all-electron ΔSCF in PySCF: N 1s was, on average over 5 shifts, 0.07 eV (2%) off. In r²SCAN, a cell of twice the area moved six shifts in three clean stacks by up to 0.04 eV (4% of a shift of 1 eV), and a 4 × 4 mesh of k-points by up to 0.01. A shift between two layers includes this model's interface dipole. Its error can only be judged from the band offsets, which have the functional's own error too. In our DFT code's HSE06 its barrier for holes from amorphous Si₃N₄ into amorphous SiO₂, as a mean over its interfaces, is 0.28 eV (11%) under one laboratory's measurement.", "conventions": "A shift is positive where the binding energy is higher, and counts from a layer's mean line in the clean stack: N 1s from that of the amorphous Si₃N₄. A mean line is that of the layer's regular inner atoms, with their mean initial state and the mean screening of up to three of them. A shift's initial-state part is that of the core's Kohn–Sham level in the ground state, and its final-state part is the rest, which comes from how the hole is screened. Each binding energy is calculated as a difference from the same line in a gas, and put on an absolute scale by the measured N 1s at 405.56 eV in NH₃ (as given in Huang, J. Chem. Theory Comput., 20, 7990, 2024). A shift uses no measured value. The valence edge of amorphous Si₃N₄ is its bulk's, at the layer's middle in the clean stack, in each functional's own bands, and a crystal's includes spin–orbit coupling. Its distance from this cell's last filled level is our DFT code's, with r²SCAN's for PBEsol. A measurement from the Fermi level is higher by that level's height over the edge. An IAO charge is an atom's charge in our DFT code's intrinsic atomic orbitals, in HSE06, without the hole. Atoms keep their numbers in the clean stack. A depth counts from the plane that divides two layers, which an interface's own atoms can lie on either side of. Both interfaces are Si₃N₄ under SiO₂.", "mean_lines": [{"line": "N 1s", "layer": "amorphous Si₃N₄", "inner_atoms": 42, "of_which_a_hole_counts_in_the_mean": 3, "shift_eV": "the zero", "N 1s binding energy from the valence edge of amorphous Si₃N₄, eV": {"HSE06": 395.91, "r²SCAN": 396.47, "PBEsol": 396.85}, "standard_deviation_of_their_initial_state_shifts_in_PBEsol_eV": 0.38, "slope_of_the_layer's_initial_state_shifts_along_z_in_PBEsol_eV_per_nm": 0.0, "part of the line that is screening by the other layers, in the continuum model, eV": 0.05}], "atoms_with_a_hole": [{"atom": "N2", "place": "5.8 Å into the amorphous Si₃N₄ from interface 1", "bonds_angstrom": {"Si111": 1.701, "Si115": 1.721, "Si131": 1.817}, "bond_angles_degrees": [108, 110, 142], "iao_charge": -1.08, "N 1s shift, eV": {"HSE06": 0.35, "r²SCAN": 0.35, "PBEsol": 0.33}, "parts_of_PBEsol's_shift_eV": {"initial_state": 0.34, "final_state": -0.01}}, {"atom": "N82", "place": "0.4 Å into the amorphous Si₃N₄ from interface 1", "bonds_angstrom": {"H83": 1.014, "Si110": 1.71, "Si94": 1.712}, "bond_angles_degrees": [111, 111, 137], "iao_charge": -1.03, "N 1s shift, eV": {"HSE06": 0.86, "r²SCAN": 0.9, "PBEsol": 0.81}, "parts_of_PBEsol's_shift_eV": {"initial_state": 0.2, "final_state": 0.61}}, {"atom": "N34", "place": "1.1 Å into the amorphous SiO₂ from interface 1", "bonds_angstrom": {"Si114": 1.696, "Si146": 1.736, "Si108": 1.744}, "bond_angles_degrees": [110, 116, 123], "iao_charge": -1.17, "N 1s shift, eV": {"HSE06": 0.28, "r²SCAN": 0.29, "PBEsol": 0.25}, "parts_of_PBEsol's_shift_eV": {"initial_state": -0.17, "final_state": 0.42}}, {"atom": "N41", "place": "2.3 Å into the amorphous Si₃N₄ from interface 2", "bonds_angstrom": {"Si112": 1.699, "Si182": 1.709, "Si177": 1.71}, "bond_angles_degrees": [109, 110, 130], "iao_charge": -1.14, "N 1s shift, eV": {"HSE06": 0.11, "r²SCAN": 0.12, "PBEsol": 0.12}, "parts_of_PBEsol's_shift_eV": {"initial_state": -0.15, "final_state": 0.27}}, {"atom": "N80", "place": "2.9 Å into the amorphous Si₃N₄ from interface 2", "bonds_angstrom": {"H81": 1.014, "Si97": 1.706, "Si140": 1.744}, "bond_angles_degrees": [112, 116, 118], "iao_charge": -1.03, "N 1s shift, eV": {"HSE06": 0.38, "r²SCAN": 0.41, "PBEsol": 0.32}, "parts_of_PBEsol's_shift_eV": {"initial_state": -0.13, "final_state": 0.45}}, {"atom": "N53", "place": "5.7 Å into the amorphous Si₃N₄ from interface 2", "bonds_angstrom": {"Si136": 1.697, "Si115": 1.721, "Si129": 1.801}, "bond_angles_degrees": [82, 107, 126], "iao_charge": -1.13, "N 1s shift, eV": {"HSE06": -0.32, "r²SCAN": -0.32, "PBEsol": -0.3}, "parts_of_PBEsol's_shift_eV": {"initial_state": -0.34, "final_state": 0.04}}, {"atom": "N84", "place": "6.7 Å into the amorphous Si₃N₄ from interface 2", "bonds_angstrom": {"H85": 1.013, "Si156": 1.672, "Si152": 1.679}, "bond_angles_degrees": [111, 117, 131], "iao_charge": -1.05, "N 1s shift, eV": {"HSE06": -0.02, "r²SCAN": 0.03, "PBEsol": -0.04}, "parts_of_PBEsol's_shift_eV": {"initial_state": -0.51, "final_state": 0.47}}, {"atom": "N52", "place": "6.7 Å into the amorphous Si₃N₄ from interface 2", "bonds_angstrom": {"Si90": 1.729, "Si186": 1.738, "Si96": 1.801}, "bond_angles_degrees": [111, 114, 135], "iao_charge": -1.1, "N 1s shift, eV": {"HSE06": 0.18, "r²SCAN": 0.18, "PBEsol": 0.15}, "parts_of_PBEsol's_shift_eV": {"initial_state": 0.17, "final_state": -0.02}}], "agreement_of_the_functionals_on_those_shifts": {"margin": 0.1, "all methods": {"on_each_atom's_sign": {"agree": 7, "disagree": 0, "too_close_to_tell": 1}, "on_each_pair's_order": {"agree": 22, "disagree": 0, "too_close_to_tell": 6}}, "r²SCAN against HSE06": {"on_each_atom's_sign": {"agree": 7, "disagree": 0, "too_close_to_tell": 1}, "on_each_pair's_order": {"agree": 22, "disagree": 0, "too_close_to_tell": 6}, "mean_difference": 0.0175, "mean_absolute_difference_as_percent_of_the_mean_size": 5.6, "mean_absolute_difference_in_changes_between_atoms_as_percent_of_their_mean_size": 5.8}, "PBEsol against HSE06": {"on_each_atom's_sign": {"agree": 7, "disagree": 0, "too_close_to_tell": 1}, "on_each_pair's_order": {"agree": 23, "disagree": 0, "too_close_to_tell": 5}, "mean_difference": -0.0225, "mean_absolute_difference_as_percent_of_the_mean_size": 9.6, "mean_absolute_difference_in_changes_between_atoms_as_percent_of_their_mean_size": 8.1}}, "PBEsol's initial-state shifts of all the N atoms, with no hole": [{"layer": "amorphous Si₃N₄", "bonded_to": "two Si and one H", "atoms": 8, "mean_eV": -0.14, "range_eV": [-0.51, 0.2]}, {"layer": "amorphous Si₃N₄", "bonded_to": "three Si", "atoms": 73, "mean_eV": -0.02, "range_eV": [-1.0, 0.64]}], "median minutes for one hole on 32 CPUs, with each functional starting from the last one's orbitals": {"PBEsol": 3.0, "r²SCAN": 4.0, "HSE06": 16.1}, "run_times": ["single points of the ground state in VASP, in PBEsol, then r²SCAN, then HSE06 (264 atoms): 3,114 s on 32 vCPUs (Intel Xeon).", "single points with a core hole in VASP, in PBEsol, then r²SCAN, then HSE06, 8 runs (264 atoms): 905 to 1,923 s each on 32 vCPUs (AMD EPYC, Intel Xeon)."]}